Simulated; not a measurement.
{"formula": "Al0.938Ti0.062N", "space_group": "P6_3mc", "property": "random alloy", "of": {"alloy": "Al1-xTixN", "x": 0.062}, "method": {"name": "r²SCAN on a special quasirandom cell of 64 atoms, at 0 K and without the entropy of mixing; the gap is HSE06's without spin–orbit coupling, from that cell's highest filled level to its lowest empty one", "program": "The DFT code, and icet 4.0 for the arrangement", "known_error": "In our tests on 44 magnetic insulators of 3d metals, HSE06 missed the measured gap, mostly an edge of absorption, by 0.7 eV on average, and was usually too wide."}, "notes": ["The gap is that of one small arrangement, whose outermost levels may lie on a few atoms, so it can differ in a larger cell.", "In our tests two codes' mixing energies differed by up to 1.3 meV per atom, which here would be 0.04 eV in the interaction parameter.", "Without a U, r²SCAN's gap in a compound with moments on an open d shell can be several times too narrow, or missing.", "The cell holds only 2 Ti atoms, so it is a rough stand-in for a random alloy.", "The distances are means over each shared site's 4 nearest atoms.", "The formation energy is relative to fcc Al, ω-Ti (lower in r²SCAN than its usual form) and N₂ molecules.", "Our list of phases has no other structure of this formula, so none was compared."], "caution": "Some of these results are doubtful; see the notes after them.", "structure": {"cell": {"a": 3.123, "c": 4.992}, "sites": [[{"Al": 0.938, "Ti": 0.062}, "2b", "1/3", "2/3", 0], ["N", "2b", "1/3", "2/3", 0.382]], "relaxed_in": "r²SCAN", "starting_structure": "one between the relaxed AlN and TiN, both begun in the structure of AlN, which is a measured one from the Crystallography Open Database"}, "values": {"band_gap_eV": 1.58, "mixing_energy_meV_per_atom": 52.9, "interaction_parameter_eV_per_shared_site": 1.804, "formation_energy_eV_per_atom": -1.59, "net_spin_moment_μB_per_atom": 0.03, "mean_sizes_of_spin_moments_in_atomic_spheres_μB": {"Ti": 0.53}, "density_g_per_cm3": 3.33, "volume_Å3_per_atom": 10.54, "volume_above_vegards_law_percent": 0.7, "mean_nearest_neighbour_distances_Å": {"Al–N": 1.89, "Ti–N": 2.01}}, "ground_state": {"method": "r²SCAN", "program": "dft", "energy_above_hull_meV_per_atom": 60}, "notes_on_the_results": {"notes": ["TiN relaxes far from this structure, into space group P6_3/mmc, and the mixing energy and Vegard's law are taken from that form.", "Among measured and predicted phases the hull is of AlN (P6_3mc) and TiN (Fm-3m), and lies 7 meV per atom below those end members.", "Neither end member was found to have moments, and the cell was started with parallel spins on Ti. Another cell, which was started without spin, gave a mixing energy of 56.0 meV per atom, at x = 0.0625. No other start was tried, so a lower state may exist.", "The structure is the supercell's average, in AlN's symmetry, and the atoms lie up to 0.27 Å from its sites. A learned potential took the relaxation's first steps, and DFT finished it."]}, "run_times": {"this_property": ["r²SCAN single point, 7 runs (4 atoms): from 4 s (320 k-points, spin-polarised) to 7 s (900 k-points, spin-polarised, light settings) on 4 vCPUs, summing to 40 s.", "r²SCAN single point, 2 runs (64 atoms, 7×7×7 k-mesh): 6.7 min and 9.0 min (spin-polarised) on 16 vCPUs (AMD EPYC).", "r²SCAN relaxation, 8 runs (4 atoms): from 5 s (320 k-points, 5 steps) to 26 s (1,008 k-points, spin-polarised, 13 steps) on 4 vCPUs, summing to 99 s.", "r²SCAN relaxation, 3 runs: from 11 s (4 atoms, 5,776 k-points, 6 steps) to 4.0 min (64 atoms, 4×4×4 k-mesh, spin-polarised, 6 steps) on 16 vCPUs (AMD EPYC), summing to 6.0 min.", "r²SCAN single point with band energies, 3 runs (4 atoms): from 6 s (320 k-points, bands at 129 k-points) to 6 s (1,210 k-points, bands at 380 k-points) on 4 vCPUs, summing to 18 s.", "r²SCAN single point with band energies, 2 runs (64 atoms, 7×7×7 k-mesh, spin-polarised): 11 min (bands at 30 k-points) and 11 min (bands at 113 k-points) on 16 vCPUs (AMD EPYC).", "The learned potential PET-MAD, first guess at the structure, which DFT may not use (4 atoms): 10 s on 4 vCPUs (Intel Xeon).", "The learned potential PET-OMat, relaxations of the shaken end members, with the choice of their supercell (64 atoms): 25 s on 4 vCPUs (AMD EPYC).", "icet and the learned potential PET-OMat, search for a special quasirandom structure, and its relaxation to start DFT from (64 atoms): 19 s on 4 vCPUs (Intel Xeon).", "HSE06 single point with band energies (64 atoms, 12 k-points, bands at 2 k-points, spin-polarised): 3.0 min on 32 vCPUs (AMD EPYC).", "Together these used 14 vCPU-hours.", "Its runs, timed or not, include those on its pure end members."]}}